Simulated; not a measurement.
{"material": "amorphous Mg₂Y₂O₅ on monolayer WSe₂", "family": "amorphous insulators on monolayer channels", "design": {"channel": "WSe2", "host": "Mg", "guest": "Y", "share": 0.5, "nitrogen": 0}, "what": "one periodic stack of amorphous Mg₂Y₂O₅ and monolayer WSe₂, with two interfaces", "formula": "Mg30W12Y30H8O79Se24", "method": "A stack is periodic, with one perfect trigonal prismatic sheet of 12 formula units between the two faces of a film of the insulator. The film was melted and quenched alone by the learned potential PET-MAD, with every mass set to 25 u, and four hydrogens on each face, which extra anions balance (two H₂O in an oxide). Restraints kept it within 21 Å, the anions apart, and each hydrogen on an anion near its face. That potential, with D3's dispersion, laid the sheet on the film and set the stack's height. Then r²SCAN+rVV10 relaxed its atoms for up to about eight steps at Γ, and r²SCAN at one other k-point lined up the sheet and the film's middle by the potentials at their atoms. The insulator's edges are medians over 6 cells of the glass alone, which PET-MAD quenched and r²SCAN relaxed. They are from PBE0 with 1/ε∞ of exact exchange, in one snapshot of PET-MAD's zero-point and 300 K vibrations. The sheet is cut from the 2H crystal, as r²SCAN+rVV10 relaxes that. Its edges are the free sheet's in HSE06, each moved as spin–orbit coupling moves r²SCAN's. The code is our DFT code, but for the crystal, the spin–orbit shifts and the glass's ε∞, which are VASP's.", "check_against_measurements": {"summary": "This method failed its check, against 20 barriers for holes by photoemission on MoS₂ and WS₂ of one or more layers. A change of insulator was 1.31 eV off (root mean square), where 0.5 was allowed and predicting no change gives 1.28. The values were 1.0 eV off, and the worst, one each of TiO₂ and ZnO, 2.5 eV. Three changes of channel on silica were 0.95 eV off, against 0.57. Six conduction edges by internal photoemission were from 0.4 eV too low to 1.4 eV too high. These figures are from before hydrogen was tethered to the anions in the melt. The channel's gap, which the barrier for electrons subtracts, is unchecked, as are the density, the permittivity and the bonds.", "properties": {}}, "caveats": ["The barriers rest on the dipoles of the film's faces, which the potential and the assumed amount of hydrogen set, and the standard errors leave that out. The potential feels no long-range field, and nothing keeps a film unpolarised. So a stack's barriers are for the film's middle, between faces whose own can differ by 2 eV. An insulator that is grown on a sheet may meet it quite differently, and its screening of the sheet's gap isn't included.", "A stack has a gap if r²SCAN gives it over 0.3 eV at its one k-point. The others are averaged in, and the mean is unsound if they are the majority.", "By our own rule, a cell is partly crystallised if its cations' strongest Bragg peak is over half a perfect crystal's. Glassy ones have 0.15 to 0.4 of it, and some lie between.", "The hybrid's gaps of these glasses can miss those of real films by about 2 eV either way. Silica's is 9.9 eV against a measured 8.9 (Afanas'ev and Stesmans, 2000).", "The quick quench leaves defects in some films, such as molecules of water, or silicon with under four anions."], "this_stack": {"electron_barrier_ev": 2.529, "hole_barrier_ev": 1.381, "r2scan_gap_at_one_k_point_ev": 1.867}, "mean_of_all_stacks": {"electron_barrier_ev": 2.53, "hole_barrier_ev": 1.376, "percent_with_a_gap": 100.0}, "partly_crystallised": false, "strongest_bragg_peak_of_the_cations": 0.155, "closest_pair_across_without_hydrogen": {"atoms": "Se–O", "angstrom": 3.0}, "hydrogens_on_no_anion": 0, "oxygens_with_two_or_more_hydrogens": 0, "quench_ps": 14.4, "structure_from_learned_potential": {"lattice_angstrom": [[11.424, 0.0, 0.0], [-5.712, 9.894, 0.0], [0.0, 0.0, 25.946]], "sites_fractional": [["W", 0.1863, 0.6875, 0.0608], ["Se", 0.8531, 0.3532, 0.9981], ["Se", 0.8535, 0.3541, 0.1249], ["W", 0.3538, 0.0206, 0.0613], ["Se", 0.0185, 0.6867, 0.997], ["Se", 0.0194, 0.686, 0.1245], ["W", 0.1847, 0.1866, 0.0612], ["Se", 0.852, 0.853, 0.9973], ["Se", 0.8532, 0.854, 0.126], ["W", 0.3527, 0.5215, 0.0617], ["Se", 0.0184, 0.1862, 0.9973], ["Se", 0.0181, 0.1859, 0.1252], ["W", 0.5198, 0.8546, 0.0619], ["Se", 0.1862, 0.5204, 0.997], ["Se", 0.1861, 0.5224, 0.1249], ["W", 0.5208, 0.3543, 0.0613], ["Se", 0.1861, 0.0201, 0.9974], ["Se", 0.1869, 0.021, 0.1249], ["W", 0.6869, 0.6873, 0.062], ["Se", 0.3527, 0.3544, 0.9979], ["Se", 0.353, 0.3534, 0.1247], ["W", 0.8517, 0.0194, 0.0616], ["Se", 0.5208, 0.6886, 0.9986], ["Se", 0.5192, 0.6871, 0.126], ["W", 0.6856, 0.1861, 0.0619], ["Se", 0.3537, 0.8541, 0.9972], ["Se", 0.3514, 0.8532, 0.1251], ["W", 0.8517, 0.5205, 0.0612], ["Se", 0.5212, 0.1873, 0.9976], ["Se", 0.5191, 0.1872, 0.1255], ["W", 0.0185, 0.8533, 0.0612], ["Se", 0.6861, 0.5211, 0.9972], ["Se", 0.6857, 0.5197, 0.1258], ["W", 0.0203, 0.3536, 0.0614], ["Se", 0.6859, 0.0201, 0.9975], ["Se", 0.6858, 0.0205, 0.1262], ["Y", 0.1626, 0.7702, 0.6556], ["O", 0.4164, 0.2901, 0.5933], ["O", 0.3983, 0.8977, 0.3271], ["O", 0.5248, 0.4341, 0.8213], ["O", 0.564, 0.9103, 0.692], ["O", 0.9112, 0.7465, 0.5329], ["O", 0.4019, 0.6292, 0.2647], ["Mg", 0.5616, 0.0525, 0.3587], ["O", 0.7878, 0.3832, 0.8726], ["Y", 0.9291, 0.7615, 0.732], ["Mg", 0.0169, 0.489, 0.3601], ["O", 0.0957, 0.6583, 0.5779], ["Mg", 0.4336, 0.3067, 0.3367], ["O", 0.3395, 0.5733, 0.5531], ["Y", 0.2739, 0.9276, 0.266], ["Y", 0.5569, 0.7186, 0.552], ["O", 0.7215, 0.7319, 0.7197], ["O", 0.8643, 0.3583, 0.4092], ["Y", 0.3449, 0.1362, 0.4714], ["O", 0.1942, 0.7137, 0.2425], ["O", 0.4282, 0.5867, 0.4282], ["O", 0.7092, 0.4709, 0.6263], ["Mg", 0.9453, 0.4859, 0.4688], ["O", 0.6748, 0.0485, 0.3002], ["Y", 0.5851, 0.2834, 0.8383], ["O", 0.7024, 0.7459, 0.6058], ["O", 0.6752, 0.9999, 0.404], ["Y", 0.2679, 0.6003, 0.4728], ["O", 0.1174, 0.0733, 0.6314], ["O", 0.731, 0.5438, 0.4165], ["O", 0.5648, 0.2267, 0.5072], ["Mg", 0.28, 0.0964, 0.5961], ["O", 0.5746, 0.5288, 0.5174], ["O", 0.213, 0.6189, 0.39], ["Mg", 0.7193, 0.4422, 0.3031], ["Mg", 0.1568, 0.516, 0.5955], ["O", 0.4004, 0.8122, 0.862], ["O", 0.7796, 0.1529, 0.4973], ["O", 0.1668, 0.357, 0.224], ["O", 0.4499, 0.31, 0.413], ["Y", 0.9242, 0.8974, 0.5946], ["O", 0.8458, 0.0175, 0.6347], ["O", 0.0717, 0.4407, 0.7806], ["O", 0.7516, 0.1984, 0.6044], ["O", 0.483, 0.4976, 0.681], ["Y", 0.0331, 0.2306, 0.7786], ["Mg", 0.8902, 0.6012, 0.5876], ["O", 0.1172, 0.6671, 0.8356], ["Y", 0.1227, 0.7988, 0.5133], ["O", 0.0355, 0.8422, 0.2334], ["Mg", 0.7743, 0.0536, 0.5687], ["Mg", 0.6237, 0.1706, 0.2647], ["Mg", 0.6714, 0.6145, 0.657], ["O", 0.9746, 0.1203, 0.4233], ["O", 0.9852, 0.0635, 0.3039], ["O", 0.0359, 0.6752, 0.4425], ["Mg", 0.7647, 0.6089, 0.49], ["O", 0.8068, 0.4658, 0.5214], ["Y", 0.6511, 0.6733, 0.801], ["Y", 0.0187, 0.2192, 0.6484], ["Mg", 0.594, 0.3887, 0.5567], ["Y", 0.7991, 0.3399, 0.6794], ["Mg", 0.4452, 0.4426, 0.4594], ["Y", 0.4396, 0.6947, 0.7039], ["O", 0.225, 0.3312, 0.8211], ["O", 0.9804, 0.9996, 0.7456], ["O", 0.4662, 0.0606, 0.4219], ["Y", 0.917, 0.5156, 0.8037], ["O", 0.7912, 0.8111, 0.4106], ["Y", 0.1259, 0.1068, 0.3707], ["Mg", 0.0289, 0.6846, 0.2763], ["Y", 0.2644, 0.8442, 0.3942], ["O", 0.2201, 0.0062, 0.5323], ["O", 0.6038, 0.2532, 0.3357], ["Mg", 0.8363, 0.946, 0.4655], ["Y", 0.1793, 0.074, 0.7081], ["O", 0.8723, 0.1895, 0.7204], ["O", 0.1559, 0.8783, 0.7353], ["Y", 0.5356, 0.0253, 0.6319], ["Mg", 0.6636, 0.6293, 0.3663], ["O", 0.1374, 0.325, 0.5813], ["Mg", 0.7489, 0.2764, 0.5388], ["O", 0.5717, 0.4903, 0.3115], ["O", 0.1189, 0.8259, 0.3322], ["O", 0.3462, 0.7668, 0.7655], ["O", 0.2983, 0.1293, 0.3006], ["O", 0.7028, 0.8456, 0.2498], ["Mg", 0.5297, 0.1683, 0.7403], ["Y", 0.0658, 0.2363, 0.5045], ["Mg", 0.8933, 0.8796, 0.2566], ["O", 0.6759, 0.8781, 0.7961], ["Mg", 0.0943, 0.5099, 0.71], ["Y", 0.7718, 0.9598, 0.7166], ["O", 0.326, 0.815, 0.4777], ["Y", 0.3731, 0.3894, 0.7539], ["O", 0.2493, 0.6321, 0.6652], ["Mg", 0.368, 0.3739, 0.871], ["O", 0.5808, 0.2092, 0.6711], ["O", 0.838, 0.6596, 0.8031], ["Y", 0.514, 0.8614, 0.2603], ["O", 0.2496, 0.3157, 0.3424], ["O", 0.918, 0.0285, 0.5316], ["Y", 0.3275, 0.5454, 0.3454], ["Mg", 0.5908, 0.6547, 0.275], ["O", 0.8146, 0.751, 0.3145], ["O", 0.6373, 0.8421, 0.4854], ["Mg", 0.5063, 0.3336, 0.6606], ["O", 0.1125, 0.4485, 0.3076], ["Y", 0.5567, 0.9904, 0.4839], ["O", 0.7179, 0.354, 0.2391], ["O", 0.4715, 0.0163, 0.2303], ["O", 0.1753, 0.9827, 0.4213], ["O", 0.3976, 0.2227, 0.8881], ["O", 0.4807, 0.06, 0.803], ["Y", 0.2627, 0.5849, 0.8264], ["Mg", 0.839, 0.1803, 0.4248], ["Mg", 0.5868, 0.7763, 0.4179], ["Mg", 0.0966, 0.2757, 0.2899], ["O", 0.0721, 0.43, 0.4901], ["O", 0.3183, 0.9701, 0.6353], ["O", 0.4328, 0.5971, 0.7765], ["Mg", 0.5264, 0.9083, 0.8032], ["O", 0.2804, 0.2982, 0.4935], ["O", 0.7062, 0.3297, 0.7664], ["Y", 0.7701, 0.939, 0.3363], ["Y", 0.6471, 0.3205, 0.4195], ["O", 0.9591, 0.7551, 0.6451], ["Y", 0.2561, 0.8619, 0.805], ["Mg", 0.3281, 0.3887, 0.5652], ["O", 0.5688, 0.9291, 0.5656], ["O", 0.3916, 0.2192, 0.7268], ["Mg", 0.2096, 0.5487, 0.2423], ["O", 0.568, 0.7341, 0.3446], ["O", 0.1666, 0.2732, 0.7146], ["O", 0.0045, 0.408, 0.6483], ["O", 0.9666, 0.5784, 0.7202], ["O", 0.3681, 0.5384, 0.8912], ["Y", 0.9361, 0.7312, 0.3808], ["O", 0.9064, 0.5575, 0.3262], ["H", 0.7623, 0.3833, 0.2065], ["H", 0.2635, 0.1661, 0.2754], ["H", 0.2157, 0.3371, 0.1988], ["H", 0.0378, 0.8248, 0.1972], ["H", 0.8154, 0.3964, 0.9081], ["H", 0.3523, 0.1565, 0.9146], ["H", 0.4119, 0.8307, 0.8984], ["H", 0.4132, 0.5983, 0.9195]]}, "structure_after_r2scan": {"lattice_angstrom": [[11.424, 0.0, 0.0], [-5.712, 9.894, 0.0], [0.0, 0.0, 25.946]], "sites_fractional": [["W", 0.2042, 0.7018, 0.0602], ["Se", 0.8715, 0.3676, 0.9977], ["Se", 0.8725, 0.3692, 0.1251], ["W", 0.373, 0.036, 0.0614], ["Se", 0.0372, 0.7016, 0.9958], ["Se", 0.0381, 0.7002, 0.1245], ["W", 0.2037, 0.2015, 0.0613], ["Se", 0.871, 0.8682, 0.9966], ["Se", 0.8712, 0.8688, 0.1252], ["W", 0.3711, 0.5362, 0.0614], ["Se", 0.0381, 0.2017, 0.9965], ["Se", 0.0364, 0.2002, 0.1255], ["W", 0.5383, 0.8692, 0.0616], ["Se", 0.2043, 0.5347, 0.9964], ["Se", 0.2047, 0.5374, 0.1251], ["W", 0.5391, 0.3681, 0.0613], ["Se", 0.2052, 0.0352, 0.9971], ["Se", 0.2055, 0.0353, 0.1255], ["W", 0.7047, 0.7015, 0.0612], ["Se", 0.3715, 0.3692, 0.9977], ["Se", 0.3721, 0.3687, 0.1252], ["W", 0.8707, 0.0353, 0.0609], ["Se", 0.5385, 0.7029, 0.9974], ["Se", 0.5383, 0.702, 0.1259], ["W", 0.7035, 0.2007, 0.0618], ["Se", 0.3722, 0.8694, 0.9967], ["Se", 0.3697, 0.8671, 0.1255], ["W", 0.8707, 0.5359, 0.0607], ["Se", 0.5397, 0.2021, 0.9969], ["Se", 0.5376, 0.2013, 0.1264], ["W", 0.0378, 0.8678, 0.0608], ["Se", 0.7038, 0.5349, 0.9963], ["Se", 0.705, 0.5354, 0.1258], ["W", 0.0394, 0.3683, 0.0614], ["Se", 0.7039, 0.0354, 0.9968], ["Se", 0.7047, 0.0349, 0.1263], ["Y", 0.1549, 0.7635, 0.657], ["O", 0.4088, 0.2842, 0.5934], ["O", 0.3944, 0.8952, 0.3273], ["O", 0.5205, 0.4327, 0.8208], ["O", 0.5578, 0.9091, 0.6932], ["O", 0.9058, 0.741, 0.5329], ["O", 0.4009, 0.6282, 0.2631], ["Mg", 0.5574, 0.0507, 0.3596], ["O", 0.7811, 0.3767, 0.872], ["Y", 0.9234, 0.7585, 0.7323], ["Mg", 0.0135, 0.4855, 0.3592], ["O", 0.0901, 0.6533, 0.5786], ["Mg", 0.4306, 0.3026, 0.3368], ["O", 0.332, 0.5665, 0.5515], ["Y", 0.2712, 0.9243, 0.2672], ["Y", 0.5491, 0.7134, 0.5517], ["O", 0.7158, 0.7283, 0.7192], ["O", 0.8568, 0.3542, 0.4083], ["Y", 0.3396, 0.1317, 0.4723], ["O", 0.1849, 0.7092, 0.2406], ["O", 0.4261, 0.5834, 0.4262], ["O", 0.7032, 0.4656, 0.626], ["Mg", 0.9393, 0.4819, 0.4677], ["O", 0.6733, 0.0493, 0.3013], ["Y", 0.5797, 0.2804, 0.8365], ["O", 0.6956, 0.7405, 0.605], ["O", 0.6704, 0.9965, 0.4045], ["Y", 0.2621, 0.5948, 0.4713], ["O", 0.1104, 0.0678, 0.6322], ["O", 0.7277, 0.5409, 0.4164], ["O", 0.5589, 0.2209, 0.5081], ["Mg", 0.2727, 0.0903, 0.597], ["O", 0.5666, 0.5218, 0.5172], ["O", 0.211, 0.6163, 0.3886], ["Mg", 0.715, 0.4394, 0.3042], ["Mg", 0.1517, 0.5113, 0.596], ["O", 0.3946, 0.8048, 0.8624], ["O", 0.7763, 0.1494, 0.4975], ["O", 0.17, 0.3581, 0.2213], ["O", 0.4434, 0.3044, 0.4134], ["Y", 0.9179, 0.8922, 0.5947], ["O", 0.8393, 0.0115, 0.6353], ["O", 0.0654, 0.4349, 0.7805], ["O", 0.7451, 0.1928, 0.6048], ["O", 0.4784, 0.4928, 0.6814], ["Y", 0.0269, 0.2248, 0.7791], ["Mg", 0.8845, 0.5963, 0.5875], ["O", 0.1111, 0.6605, 0.8366], ["Y", 0.1177, 0.7928, 0.5138], ["O", 0.0344, 0.8456, 0.2332], ["Mg", 0.7679, 0.0477, 0.5696], ["Mg", 0.6188, 0.1684, 0.2655], ["Mg", 0.6663, 0.6101, 0.6565], ["O", 0.9683, 0.116, 0.4221], ["O", 0.9846, 0.0623, 0.3038], ["O", 0.0342, 0.6721, 0.4418], ["Mg", 0.7571, 0.603, 0.4905], ["O", 0.8009, 0.4604, 0.5206], ["Y", 0.6453, 0.6676, 0.7999], ["Y", 0.0139, 0.2127, 0.649], ["Mg", 0.5869, 0.383, 0.5571], ["Y", 0.7931, 0.332, 0.6791], ["Mg", 0.4376, 0.4375, 0.4589], ["Y", 0.4354, 0.6927, 0.7043], ["O", 0.2194, 0.329, 0.8217], ["O", 0.9749, 0.995, 0.7461], ["O", 0.4624, 0.0579, 0.4226], ["Y", 0.9126, 0.5114, 0.8031], ["O", 0.7859, 0.8092, 0.4096], ["Y", 0.1242, 0.1064, 0.3717], ["Mg", 0.0225, 0.6842, 0.2762], ["Y", 0.2588, 0.8407, 0.3949], ["O", 0.2172, 0.9997, 0.5333], ["O", 0.5962, 0.25, 0.3356], ["Mg", 0.8291, 0.942, 0.4653], ["Y", 0.1745, 0.0685, 0.7088], ["O", 0.8671, 0.1839, 0.7209], ["O", 0.1499, 0.8735, 0.7364], ["Y", 0.5278, 0.02, 0.6319], ["Mg", 0.657, 0.6266, 0.3677], ["O", 0.1295, 0.3188, 0.581], ["Mg", 0.7436, 0.2714, 0.5392], ["O", 0.5663, 0.4882, 0.3123], ["O", 0.1143, 0.823, 0.3321], ["O", 0.3386, 0.7609, 0.7659], ["O", 0.2945, 0.1245, 0.3005], ["O", 0.7038, 0.8473, 0.2486], ["Mg", 0.5205, 0.1582, 0.7399], ["Y", 0.0573, 0.2314, 0.5046], ["Mg", 0.8933, 0.8811, 0.2584], ["O", 0.668, 0.8715, 0.7958], ["Mg", 0.0894, 0.5045, 0.7101], ["Y", 0.7661, 0.9558, 0.7169], ["O", 0.3213, 0.8094, 0.4771], ["Y", 0.3664, 0.3852, 0.7533], ["O", 0.2454, 0.6275, 0.6656], ["Mg", 0.3653, 0.3738, 0.8699], ["O", 0.5738, 0.2037, 0.671], ["O", 0.8316, 0.6536, 0.8028], ["Y", 0.514, 0.8592, 0.2628], ["O", 0.2474, 0.3139, 0.3413], ["O", 0.9115, 0.0227, 0.5316], ["Y", 0.3264, 0.5428, 0.3443], ["Mg", 0.5961, 0.6568, 0.2754], ["O", 0.8084, 0.744, 0.3135], ["O", 0.6302, 0.8369, 0.4852], ["Mg", 0.5013, 0.3292, 0.6606], ["O", 0.1088, 0.445, 0.3063], ["Y", 0.5508, 0.9858, 0.4846], ["O", 0.7136, 0.3518, 0.2388], ["O", 0.4689, 0.0118, 0.2297], ["O", 0.1714, 0.9799, 0.4216], ["O", 0.3995, 0.2282, 0.8908], ["O", 0.4717, 0.0536, 0.804], ["Y", 0.256, 0.5785, 0.8261], ["Mg", 0.8345, 0.1782, 0.4249], ["Mg", 0.5801, 0.7766, 0.4169], ["Mg", 0.097, 0.2743, 0.2885], ["O", 0.0664, 0.425, 0.4876], ["O", 0.3111, 0.9656, 0.6378], ["O", 0.4264, 0.5927, 0.7765], ["Mg", 0.5194, 0.9027, 0.8036], ["O", 0.2717, 0.2919, 0.4925], ["O", 0.6992, 0.3228, 0.7658], ["Y", 0.7699, 0.9413, 0.3376], ["Y", 0.6404, 0.3157, 0.4209], ["O", 0.9532, 0.7506, 0.6454], ["Y", 0.2486, 0.8554, 0.8056], ["Mg", 0.3206, 0.3824, 0.5644], ["O", 0.5615, 0.9226, 0.5661], ["O", 0.3859, 0.2142, 0.7284], ["Mg", 0.207, 0.5494, 0.2429], ["O", 0.5658, 0.7377, 0.3431], ["O", 0.1612, 0.267, 0.7153], ["O", 0.9996, 0.402, 0.6488], ["O", 0.9653, 0.5772, 0.7204], ["O", 0.3608, 0.534, 0.8928], ["Y", 0.9303, 0.7268, 0.3812], ["O", 0.9032, 0.5543, 0.3258], ["H", 0.7787, 0.3845, 0.2116], ["H", 0.2544, 0.1584, 0.2763], ["H", 0.2455, 0.3575, 0.2052], ["H", 0.0385, 0.8301, 0.1969], ["H", 0.812, 0.3992, 0.9069], ["H", 0.3448, 0.1525, 0.9126], ["H", 0.4073, 0.8255, 0.8985], ["H", 0.423, 0.6076, 0.9142]]}, "definitions": "The barrier for holes is the channel's valence edge less the insulator's, and that for electrons is the insulator's conduction edge less the channel's. By our own rule, the glass's valence edge passes over one filled level for every 20 anions, which in oxides usually puts it 0.2 to 0.7 eV under the highest, and with nitrogen can put it further. Its conduction edge passes over up to as many empty levels that are spread over fewer than ten atoms.", "run_times": ["r²SCAN and HSE06 on the channel in our DFT code, 2 runs (3 to 12 atoms): 24 to 45 s each on 16 vCPUs (AMD EPYC, Intel Xeon).", "melt, quench and vibrations of the glass with PET-MAD, 6 runs (108 atoms): 1,428 to 1,977 s each on 4 vCPUs (AMD EPYC).", "r²SCAN relaxation of the glass in our DFT code, 6 runs (108 atoms): 84 to 479 s each on 16 vCPUs (AMD EPYC, Intel Xeon).", "levels of the glass in our DFT code, once with HSE06 and twice with dielectric-dependent PBE0, 6 runs (108 atoms): 195 to 563 s each on 16 vCPUs (AMD EPYC, Intel Xeon).", "melt and quench of the film with PET-MAD, 16 runs (147 atoms): 1,345 to 2,905 s each on 4 vCPUs (AMD EPYC, Intel Xeon).", "relaxation of the sheet on the film with PET-MAD and D3, 16 runs (183 atoms): 555 to 850 s each on 4 vCPUs (AMD EPYC).", "r²SCAN+rVV10 relaxation of the stack in our DFT code, 16 runs (183 atoms): 96 to 164 s each on 16 vCPUs (AMD EPYC, Intel Xeon)."]}